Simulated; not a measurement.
{"series": "On ZnF₂(110), one Zn atom takes one acnac after another", "what_changes": "their number", "about": "These values are gathered from the members' own records, and the series may have further members that aren't given here. A pair of members is compared in the methods that have both. The methods disagree on it if two put it in opposite orders, each by more than any stated margin, and it's otherwise too close to tell if one is within that margin. Signs are counted likewise. A percentage is null where the mean size is within the margin. Agreement between methods doesn't show that they're right.", "quantities": [{"quantity": "the energy of the whole removal from this site, in eV", "methods_and_checks": ["A model of a step in thermal atomic layer etching. Materials and reagents are varied systematically, so this pair needn't be a known or workable etch. Each value is the energy of its equation's right side less the left, so a large positive one is a very unfavourable step. What isn't in square brackets is a gas. Each gas is the one written molecule, though some would condense or form dimers, as those of Al and Ga do strongly. Plane-wave PAW DFT, with no zero-point terms. Learned potentials proposed the structures, r²SCAN+rVV10 converged them, and any other method is a single point on those. RPBE has no dispersion term, so can put a state that dispersion binds, as it does a large adsorbed molecule, far too high. This sort missed our check against the temperatures at which chlorosilanes and TiCl₄ begin to etch fluoride powders, which tests only an order. Over 17 cases, the energy of an atom's whole removal from one flat face in r²SCAN+rVV10 put 28 of 38 like pairs (74%) in the measured order, where the mark was 75% and chance gives 50%. Those cases rest on seven slabs, and no other ligand or sort of surface was tested. With two or more ligands on the atom, one search alone can miss a far lower form. "], "members": [{"member": "1", "note": "[surface] + Hacnac → [vacancy] + ZnF(acnac) + HF. In r²SCAN+rVV10 the vacancy can heal by 0.7 eV.", "r²SCAN+rVV10": 3.42, "HSE06-D3(BJ)": 2.98, "rev-vdW-DF2": 2.63, "RPBE": 1.51, "ωB97M-V": 3.25}, {"member": "2", "note": "[surface] + 2 Hacnac → [vacancy] + Zn(acnac)₂ + 2 HF. In r²SCAN+rVV10 the vacancy can heal by 0.7 eV.", "r²SCAN+rVV10": 3.06, "HSE06-D3(BJ)": 2.63, "rev-vdW-DF2": 2.4, "RPBE": 1.46, "ωB97M-V": 2.89}], "agreement": {"margin": 0.03, "all methods but RPBE": {"on_each_member's_sign": {"agree": 2, "disagree": 0}, "on_each_pair's_order": {"agree": 1, "disagree": 0}}, "all methods": {"on_each_member's_sign": {"agree": 2, "disagree": 0}, "on_each_pair's_order": {"agree": 1, "disagree": 0}}, "HSE06-D3(BJ) against r²SCAN+rVV10": {"on_each_member's_sign": {"agree": 2, "disagree": 0}, "on_each_pair's_order": {"agree": 1, "disagree": 0}, "mean_difference": -0.435, "mean_absolute_difference_as_percent_of_the_mean_size": 13.4, "mean_absolute_difference_in_changes_between_members_as_percent_of_their_mean_size": 2.8}, "rev-vdW-DF2 against r²SCAN+rVV10": {"on_each_member's_sign": {"agree": 2, "disagree": 0}, "on_each_pair's_order": {"agree": 1, "disagree": 0}, "mean_difference": -0.725, "mean_absolute_difference_as_percent_of_the_mean_size": 22.4, "mean_absolute_difference_in_changes_between_members_as_percent_of_their_mean_size": 36.1}, "ωB97M-V against r²SCAN+rVV10": {"on_each_member's_sign": {"agree": 2, "disagree": 0}, "on_each_pair's_order": {"agree": 1, "disagree": 0}, "mean_difference": -0.17, "mean_absolute_difference_as_percent_of_the_mean_size": 5.2, "mean_absolute_difference_in_changes_between_members_as_percent_of_their_mean_size": 0.0}, "RPBE against r²SCAN+rVV10": {"on_each_member's_sign": {"agree": 2, "disagree": 0}, "on_each_pair's_order": {"agree": 1, "disagree": 0}, "mean_difference": -1.75, "mean_absolute_difference_as_percent_of_the_mean_size": 54.2, "mean_absolute_difference_in_changes_between_members_as_percent_of_their_mean_size": 86.1}}}, {"quantity": "the energy of the whole removal from the bulk crystal, in eV", "methods_and_checks": ["A model of a step in thermal atomic layer etching. Materials and reagents are varied systematically, so this pair needn't be a known or workable etch. Each value is the energy of its equation's right side less the left, so a large positive one is a very unfavourable step. What isn't in square brackets is a gas. Each gas is the one written molecule, though some would condense or form dimers, as those of Al and Ga do strongly. Plane-wave PAW DFT, with no zero-point terms. Learned potentials proposed the structures, r²SCAN+rVV10 converged them, and any other method is a single point on those. RPBE has no dispersion term, so can put a state that dispersion binds, as it does a large adsorbed molecule, far too high. This sort missed our check against the temperatures at which chlorosilanes and TiCl₄ begin to etch fluoride powders, which tests only an order. Over 17 cases, the energy of an atom's whole removal from one flat face in r²SCAN+rVV10 put 28 of 38 like pairs (74%) in the measured order, where the mark was 75% and chance gives 50%. Those cases rest on seven slabs, and no other ligand or sort of surface was tested. With two or more ligands on the atom, one search alone can miss a far lower form. "], "members": [{"member": "1", "note": "[Zn's share of the crystal] + Hacnac → ZnF(acnac) + HF.", "r²SCAN+rVV10": 2.24, "HSE06-D3(BJ)": 1.97, "rev-vdW-DF2": 1.71, "RPBE": 0.96, "ωB97M-V": 2.12}, {"member": "2", "note": "[Zn's share of the crystal] + 2 Hacnac → Zn(acnac)₂ + 2 HF.", "r²SCAN+rVV10": 1.88, "HSE06-D3(BJ)": 1.62, "rev-vdW-DF2": 1.48, "RPBE": 0.91, "ωB97M-V": 1.76}], "agreement": {"margin": 0.03, "all methods but RPBE": {"on_each_member's_sign": {"agree": 2, "disagree": 0}, "on_each_pair's_order": {"agree": 1, "disagree": 0}}, "all methods": {"on_each_member's_sign": {"agree": 2, "disagree": 0}, "on_each_pair's_order": {"agree": 1, "disagree": 0}}, "HSE06-D3(BJ) against r²SCAN+rVV10": {"on_each_member's_sign": {"agree": 2, "disagree": 0}, "on_each_pair's_order": {"agree": 1, "disagree": 0}, "mean_difference": -0.265, "mean_absolute_difference_as_percent_of_the_mean_size": 12.9, "mean_absolute_difference_in_changes_between_members_as_percent_of_their_mean_size": 2.8}, "rev-vdW-DF2 against r²SCAN+rVV10": {"on_each_member's_sign": {"agree": 2, "disagree": 0}, "on_each_pair's_order": {"agree": 1, "disagree": 0}, "mean_difference": -0.465, "mean_absolute_difference_as_percent_of_the_mean_size": 22.6, "mean_absolute_difference_in_changes_between_members_as_percent_of_their_mean_size": 36.1}, "ωB97M-V against r²SCAN+rVV10": {"on_each_member's_sign": {"agree": 2, "disagree": 0}, "on_each_pair's_order": {"agree": 1, "disagree": 0}, "mean_difference": -0.12, "mean_absolute_difference_as_percent_of_the_mean_size": 5.8, "mean_absolute_difference_in_changes_between_members_as_percent_of_their_mean_size": 0.0}, "RPBE against r²SCAN+rVV10": {"on_each_member's_sign": {"agree": 2, "disagree": 0}, "on_each_pair's_order": {"agree": 1, "disagree": 0}, "mean_difference": -1.12, "mean_absolute_difference_as_percent_of_the_mean_size": 54.6, "mean_absolute_difference_in_changes_between_members_as_percent_of_their_mean_size": 86.1}}}]}